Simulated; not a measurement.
{"formula": "Y4NiSb", "space_group": "P2_1/m", "property": "Mössbauer parameters", "of": {"nucleus": "121Sb"}, "method": {"name": "r²SCAN", "program": "dft", "known_error": "These runs use the DFT code's usual PAW data, as the ground state did."}, "notes": ["The parameters are for atoms at rest. Velocities are for the γ ray of 37.13 keV. The coupling is eQVzz, for the ground level's tabulated quadrupole moment Q of −543 mb (Stone, IAEA, INDC(NDS)-0833, 2021).", "The hyperfine field rests on the calculated magnetic order, leaves out its orbital and dipolar parts, and isn't given as a value. At Sb in Pd₂MnSb it was 15% too large (Phys. Rev. C 13, OSTI 7362589).", "Spin–orbit coupling is left out, which can move the gradients at and beside Sb. In our tests it moved some heavy elements' by next to nothing, and Bi's in Bi₂Se₃ by over half.", "The gradients are those of the magnetic state, whose order, uneven filling of the orbitals or slight distortion can give a site a gradient or an asymmetry that the structure's symmetry forbids."], "caution": "The crystal's structure or ground state is in some doubt; see the notes after the results.", "structure": {"cell": {"a": 6.121, "b": 6.605, "c": 8.49, "beta": 109.36}, "sites": [["Y", "2e", 0.053, 0.25, 0.4097], ["Y", "2e", 0.1019, 0.25, 0.8806], ["Y", "4f", 0.4895, -0.0009, 0.2945], ["Ni", "2e", 0.7568, 0.25, 0.5688], ["Sb", "2e", 0.7061, 0.25, 0.0463]], "relaxed_in": "r²SCAN", "starting_structure": "a calculated one from the Alexandria database"}, "values": {"sites": {"Sb": {"isomer_shift_mm_per_s": 1.36, "quadrupole_coupling_mm_per_s": 4.41, "Vzz_1e21_V_per_m2": -10.1, "asymmetry": 0.04, "Vzz_axis": "at 28° to its shortest bond (to Y)", "contact_hyperfine_field_T": null}}}, "ground_state": {"method": "r²SCAN", "program": "dft", "energy_above_hull_meV_per_atom": 69, "magnetic_order": "ferromagnetic", "kind_of_order_is_decided_in_this_method": false}, "notes_on_the_results": {"notes": ["At Sb the calculation gives a contact hyperfine field of +7.0 T, counted as positive along the crystal's net spin moment.", "By Löwdin's projections in the DFT code, Sb's valence shell holds 1.54 s and 3.98 p electrons, of which the p orbital along the axis of Vzz holds 1.34 electrons, and the two across it 1.32 each on average. These counts move charge from anions to cations, so they compare only between sites with like neighbours, and to about 0.03 electron. In our tests an imbalance of under 0.2 electron followed the gradient poorly. In a few test crystals an s electron was worth about −19 mm/s of shift, and a p electron +1.", "The isomer shift is against InSb, from the density at the nucleus by a straight line that is fitted to the measured shifts of 16 sites. How well it ranks similar crystals hasn't been tested.", "The remaining notes are on the crystal's structure and ground state.", "DFT often gives a metal weak moments that the real one lacks, so this one's may not be real."]}, "run_times": {"this_property": ["r²SCAN single point with electric field gradients (12 atoms, 576 k-points, spin-polarised): 5.3 min on 16 vCPUs (Intel Xeon).", "r²SCAN single point with electric field gradients on a coarser k-mesh as a check (12 atoms, 270 k-points, spin-polarised): 81 s on 16 vCPUs (Intel Xeon).", "r²SCAN single point, 2 runs (12 atoms, 270 k-points, spin-polarised): 2.3 to 3.3 min each on 16 vCPUs (Intel Xeon).", "Together these used 3.3 vCPU-hours."]}}